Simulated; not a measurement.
{"formula": "Ra2CuMn(P2O7)2", "space_group": "P1", "property": "magnetic ordering temperature, exchange couplings and magnons", "method": {"name": "r²SCAN+U (U = 1.7 eV on Mn) fit to collinear orders' energies, with a classical Monte Carlo", "program": "The DFT code and UppASD 6.0.2", "known_error": "On oxides and fluorides with a U it was mostly too low, and came within a quarter of the measured ordering temperature for 7 of 9 in our first test but only 1 of 11 in a second, where it gave 0.1 to 2 times the measured one, and it was far too high for a ferromagnetic iodide."}, "notes": ["The couplings are from the energies of collinear orders, with the relaxed crystal held. 21 runs were made, in cells of up to 44 atoms. The k-meshes have 32 to 72 points.", "The magnons are from linear spin-wave theory without anisotropy.", "This fit gave KCuF₃ five times its measured temperature, so with spins on Cu its temperatures may be far too high.", "The Curie–Weiss temperature is much rougher than an ordering temperature, and can have the wrong sign where couplings compete.", "A coupling's neighbours are the number of such pairs that an atom of its first site has, on average.", "With a U the couplings and magnons may still be too strong. Classical spins order too low, which can hide that in the temperature.", "The values leave out spin–orbit coupling.", "The remaining notes are on the crystal's structure and ground state.", "Nearly all the compounds of Ra from which the hull is built are copies of like elements' compounds, so a missing competing phase is likelier than usual.", "r²SCAN binds monovalent Cu in oxides too weakly against divalent Cu and the metal, by about 0.1 eV for each Cu atom in our test against measurement. So it makes Cu₂O unstable against CuO and Cu, though the real one is stable.", "r²SCAN+U can choose the wrong magnetic order, or give one to a crystal that really has none."], "caution": "Some of these results are doubtful; see the notes after them.", "structure": {"cell": {"a": 5.337, "b": 7.516, "c": 7.76, "alpha": 102.7, "beta": 91.12, "gamma": 94.13}, "sites": [["Ra", "1a", 0, 0, 0], ["Ra", "1a", 0.4154, 0.5495, 0.8603], ["Cu", "1a", 0.0161, 0.1329, 0.5315], ["Mn", "1a", 0.4061, 0.3887, 0.3356], ["P", "1a", 0.501, 0.9674, 0.3366], ["P", "1a", 0.5081, 0.039, 0.7072], ["P", "1a", 0.9167, 0.5088, 0.1485], ["P", "1a", 0.9279, 0.5864, 0.5315], ["O", "1a", 0.1127, 0.437, 0.5243], ["O", "1a", 0.1402, 0.3897, 0.1302], ["O", "1a", 0.2822, 0.1573, 0.7174], ["O", "1a", 0.2987, 0.1098, 0.3508], ["O", "1a", 0.4448, 0.8104, 0.184], ["O", "1a", 0.4825, 0.8971, 0.5177], ["O", "1a", 0.5006, 0.931, 0.8492], ["O", "1a", 0.6585, 0.5069, 0.5394], ["O", "1a", 0.6691, 0.3917, 0.1372], ["O", "1a", 0.7588, 0.154, 0.7127], ["O", "1a", 0.7643, 0.0653, 0.3389], ["O", "1a", 0.9242, 0.6275, 0.0144], ["O", "1a", 0.9464, 0.6449, 0.3416], ["O", "1a", 1.0002, 0.7537, 0.6722]], "relaxed_in": "r²SCAN+U (U = 1.7 eV on Mn)", "starting_structure": "a guess, made by putting other elements into another crystal's structure, with its cell estimated from like compounds, by learned potentials and a fit to DFT's volumes"}, "values": {"neel_temperature_K": null, "mean_field_temperature_K": 52, "curie_weiss_temperature_K": -17, "model_keeps_the_order": true, "magnon_bandwidth_meV": 31, "fastest_magnon_speed_km_per_s": 2.6, "slowest_magnon_speed_km_per_s": 0.11, "mean_spins_with_what_they_induce_μB": {"Cu": 1.0, "Mn": 5.0}, "chief_couplings": [{"pair": "Cu–Mn", "distance_Å": 3.34, "neighbours": 1, "spins": "opposed", "J_meV": -3.5}, {"pair": "Cu–Mn", "distance_Å": 4.31, "neighbours": 1, "spins": "parallel", "J_meV": 0.06}, {"pair": "Cu–Mn", "distance_Å": 6.0, "neighbours": 1, "spins": "opposed", "J_meV": -0.09}, {"pair": "Cu–Mn", "distance_Å": 6.14, "neighbours": 1, "spins": "parallel", "J_meV": -0.08}, {"pair": "Cu–Mn", "distance_Å": 7.05, "neighbours": 1, "spins": "opposed", "J_meV": -0.12}, {"pair": "Cu–Cu", "distance_Å": 5.34, "neighbours": 2, "spins": "opposed", "J_meV": -6.08}, {"pair": "Mn–Mn", "distance_Å": 5.34, "neighbours": 2, "spins": "opposed", "J_meV": -1.31}]}, "ground_state": {"method": "r²SCAN+U", "program": "dft", "energy_above_hull_meV_per_atom": 5, "magnetic_order": "antiferromagnetic"}, "notes_on_the_results": {"notes": ["They are fitted to E = −Σ J e·e over pairs of unit vectors, so a positive J favours parallel spins. There are 8 couplings, out to 7.0 Å, which take in those of longer bonds. Of the couplings, 1 is too small to tell from none, and taken as none. The fit misses the energies by 0.00 meV per spin, where those energies span 11 meV per spin.", "All of one atom's couplings add up to: Cu +15.9, Mn +6.30 meV. In such a sum each counts as positive where it favours this order. In the model, parallel spins lie 11 meV per spin above this order, with the structure held.", "In the model this order is stable against every small turn, so no spiral, canting or other order lies lower.", "In a classical Monte Carlo (UppASD) it orders at 8.4 K, against 52 K in mean field. Its couplings of over a twentieth of the strongest join the spins only into chains. The Monte Carlo's figure then rests on what little holds the order together, and on the shape of the sample that was simulated, so it isn't given as a value. Whether and where the real crystal orders would also depend on quantum fluctuations and on the anisotropy, which is left out.", "With the same couplings, quantum spins that all had one S would have mean-field and Curie–Weiss temperatures (S + 1)/S times as large as these classical ones. But the model's moments differ in size, and if the real spins do too, no such factor holds.", "The remaining notes are on the crystal's structure and ground state.", "The crystal has moments on Cu, which has no U, and in our tests on such compounds the gap in r²SCAN+U was typically a third of HSE06's."]}, "run_times": {"this_property": ["r²SCAN+U single point, 21 runs (spin-polarised): from 89 s (22 atoms, 72 k-points) to 6.0 min (44 atoms, 36 k-points) on 16 vCPUs, summing to 69 min.", "UppASD, classical Heisenberg Monte Carlo temperature scan with the model's ground state and spin waves (4 spins and 14 couplings per cell, supercells of some thousands of spins): 39 s on 16 vCPUs (AMD EPYC).", "Together these used 19 vCPU-hours."]}}